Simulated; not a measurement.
{"series": "Guests put into the same voids of amorphous Ni₅₅W₄₅, in which only the guest changes", "guest": "W", "host": "amorphous Ni₅₅W₄₅", "what": "One extra W atom, put in turn into each cell's roomiest void and the roomiest that lies 4.5 Å or more from that, and the lowest way that was found out of the place in which it comes to rest. That can be the site of a host atom, which it has pushed away. These are single hops, often uphill or with neighbours moving too, and not a path across the film.", "method": "Plane-wave PAW DFT in our DFT code, in neutral cells at the host's own lattice, with a Gaussian smearing of 0.1 eV and no vibrational terms. r²SCAN relaxed the atoms to about 0.025 eV/Å, and ran climbing-image elastic bands to 0.06, at the one k-point (¼, ¼, ¼) and without the program's default test that a top has only one unstable direction. Its energies are single points with a search for lower electronic states, on a shifted 2×2×2 mesh, with a smooth cutoff centred on 510 eV, and are extrapolated to no smearing. PBEsol and RPBE have the same structures, scaled to the host's volume in that functional, with no relaxation or search of their own, so a very low barrier can come out negative. They start from r²SCAN's state, or for a foreign guest from V to Ni afresh, with a moment on it.", "search": "The learned potential PET-MAD-S 1.6 let the guest fall, up to six times, to any lower state that it found within 2 Å or behind a barrier under 0.3 eV. It then pulled it in up to 16 directions until it rested in a well 2 Å or more away, and relaxed up to six of those paths. r²SCAN ran up to four of the lowest. From r²SCAN's start, another learned potential then made bands to up to 32 points around the guest, and r²SCAN ran up to three of the lowest. Where r²SCAN met a lower start, both searches proposed again from there, for up to six rounds in all. r²SCAN's lowest band from the last start that moves the guest 1.8 Å or more is given, with any that ends in a well preferred. In 1 of the voids a like guest's result pointed to a much lower path or site, so its path, or its whole structure with this guest in its place, was tried too, with more rounds from any lower start. ", "definitions": "The solution energy is the cell's with the guest, less the host's and that of an atom of the guest's element. Where the host relaxed to a lower state once the guest was taken out, that state is the reference (host_settled_by_eV). The barrier is the path's top over its start, and the top over the element is the sum of those two. Any settling of the glass along the path counts in its top and end. An element's reference is its crystal, relaxed in each functional: body-centred cubic W. A rate is (kT/h) exp(−barrier/kT), with that prefactor assumed, for a guest that is already at the start. It ignores the hop back, and so is no rate of diffusion. Neighbours lie within 0.45 Å of the sum of the two covalent radii. Charges and volumes are Bader's, and are null where the program warned of unstable basins at or beside the guest, and for Be, whose charges proved erratic. Moments are Hirshfeld's, and in a host that is otherwise no magnet a small one on the cell alone may be an artefact. atoms_near lists those within 3.6 Å of the guest, by their x, y and z from it in Å. band is at the one k-point, and gives each image's distance of the guest from its start in Å, and its energy in eV. Of the other bands, an unfinished one was usually stopped as too high, so its top is no saddle, and one to no well ends under 0.05 eV below its top. band's_warnings are the program's own codes. estimated_change_at_a_relaxed_volume_eV comes from the pressures and the bulk modulus, and isn't included in any value.", "lab_check": "This missed its check. In 16 scored cases in glasses of metals alone, the main method's mean barrier was on average 48% from the measured activation energy of diffusion (Hahn et al., 1987; Dörner and Mehrer, 1991; Sharma et al., 1994; Faupel et al., 2003; Rigoni et al., 2024), and too low in all, where our mark was 20%. So these single hops' barriers and rates shouldn't be taken for those of long-range diffusion. Changes between guests in one glass were off by a mean of 0.18 eV, or 65% of their measured size, and 8 of the 8 over 0.3 eV had the right sign. Ag's mean barrier in CuZr was 32% over a doubtful measurement that we had set aside beforehand. No solution energy was checked.", "known_errors": "Sites differ, so in nitrides and carbides a case's mean solution energy has a standard error of about 0.24 eV (34% of its typical size), and its mean barrier one of 0.23 eV (18%). In other hosts those are 0.16 eV (26%) and 0.18 eV (16%). A missed path leaves a barrier too high, and a missed site leaves a solution energy too high and usually its barrier too low. A settling of the glass that no run exposed counts as binding, and leaves a solution energy too low. The later rounds of the search lowered the first round's top by over 0.1 eV in 161 of 791 voids. In 5% of hops the motion across the top is chiefly the host's, so the barrier of the guest's own step may differ. In 15 cases, a search twice as hard from another seed moved 90 solution energies by a mean of 0.24 eV (31% of their mean size): 22 down and 14 up by over 0.1 eV, and at worst by 2.0. It moved 88 barriers by a mean of 0.29 eV (22% of their mean size): 22 down and 24 up by over 0.1 eV, and at worst by 2.5. It moved those 15 cases' mean barriers by a mean of 0.16 eV (12% of their mean size). Going from the one k-point to the mesh moved 1309 barriers of voids and vacancies by a mean of 0.05 eV (5% of their mean size), and a 3×3×3 mesh then moved 16 voids' barriers by a mean of 0.02 eV (1% of their mean size). VASP's r²SCAN, on the same structures, differed from 23 barriers by a mean of 0.005 eV (0.5% of their mean size). The test of a top's order left 13 voids' barriers unchanged, 12 of them in metallic glasses. Three more, in trial cells of nitrides, gave no comparison, as the repeat found a lower start. No larger cell was tried.", "the_host": {"cells": "3 periodic cells with no surface, chosen from four or five for a low energy and no strong Bragg peak, though so small a cell can be partly ordered or demixed. Learned potentials quenched them from the melt (NEP89, under 1 GPa, at about 2 and 30 K/ps; PET-MAD-S 1.6 at about 60 K/ps). The learned PET-MAD-S 1.6 annealed each briefly and kept whichever of 520 or more local disturbances, swaps of unlike atoms among them, lowered it, and r²SCAN relaxed it to about zero stress. Such a glass can still settle further, and a deposited film can be more porous, less pure or crystalline.", "atoms_in_a_cell": {"Ni": 55, "W": 45}, "in_r²SCAN_without_spin": {"density_g_cm3": 14.75, "one_cell's_rough_bulk_modulus_GPa": 280, "states_at_the_Fermi_level_per_eV_and_atom": 0.85, "mean_Bader_charges_e": {"Ni": -0.38, "W": 0.46}}}, "over_the_voids": {"solution_energy_eV": {"count": 6, "r²SCAN's_range": [-0.46, 2.84], "r²SCAN's_standard_error": 0.55, "methods'_agreement_beyond_0.05_eV": {"on_each_member's_sign": {"agree": 6, "disagree": 0}, "on_each_pair's_order": {"agree": 14, "disagree": 0, "too_close_to_tell": 1}}}, "barrier_eV": {"count": 6, "r²SCAN's_range": [4.18], "r²SCAN's_standard_error": 0.48, "methods'_agreement_beyond_0.05_eV": {"on_each_member's_sign": {"agree": 6, "disagree": 0}, "on_each_pair's_order": {"agree": 15, "disagree": 0}}}, "top_over_the_element_eV": {"count": 6, "r²SCAN's_range": [2.26, 4.35], "r²SCAN's_standard_error": 0.32, "methods'_agreement_beyond_0.05_eV": {"on_each_member's_sign": {"agree": 6, "disagree": 0}, "on_each_pair's_order": {"agree": 15, "disagree": 0}}}}, "voids": [{"cell": 1, "took_the_site_of_a_host_atom": "Ni", "doubts": ["Some of these results are doubtful; see the notes after them."], "solution_energy_eV": {"r²SCAN": -0.46, "PBEsol": -0.58, "RPBE": -0.35}, "barrier_eV": {"PBEsol": 3.04, "RPBE": 2.87}, "top_over_the_element_eV": {"PBEsol": 2.46, "RPBE": 2.52}, "end_over_start_eV": {"RPBE": 0.84}, "log10_of_the_hop's_rate_per_s": {"100 °C": {"r²SCAN": -28.3, "PBEsol": -28.2, "RPBE": -25.9, "spread": 2.4}, "400 °C": {"r²SCAN": -9.7, "PBEsol": -9.6, "RPBE": -8.3, "spread": 1.4}}, "in_r²SCAN": {"start's_distance_from_the_void_Å": 1.9, "at_the_start": {"neighbours": {"Ni": {"count": 7, "shortest_Å": 2.61, "mean_Å": 2.77}, "W": {"count": 9, "shortest_Å": 2.6, "mean_Å": 3.06}}, "charge_e": 0.37, "volume_Å³": 15.6, "moment_μB": 0.0}, "host_atoms_displaced_over_1_Å_at_the_start": {"Ni": 1}, "rise_in_the_cell's_pressure_on_insertion_GPa": 2.74, "estimated_change_at_a_relaxed_volume_eV": {"solution_energy": -0.11, "barrier": -0.09}, "at_the_top": {"neighbours": {"Ni": {"count": 7, "shortest_Å": 2.3, "mean_Å": 2.54}, "W": {"count": 6, "shortest_Å": 2.76, "mean_Å": 2.97}}, "charge_e": 0.52, "volume_Å³": 14.6, "moment_μB": 0.0}, "moving_most_across_the_top": "W, 5.4 Å from the guest", "at_the_end": {"neighbours": {"Ni": {"count": 9, "shortest_Å": 2.43, "mean_Å": 2.55}, "W": {"count": 5, "shortest_Å": 2.75, "mean_Å": 3.12}}, "charge_e": 0.7, "volume_Å³": 14.4, "moment_μB": 0.0}, "jump_Å": 3.18, "neighbours_left_behind": 11, "other_atoms_that_moved_over_1_Å": ["W 2.8", "Ni 2.7", "W 2.5"], "band": [[0.0, 0.0], [0.2, 0.72], [0.6, 1.88], [1.1, 2.55], [1.5, 2.86], [1.7, 3.23], [1.7, 2.92], [1.8, 2.34], [2.3, 2.17], [3.0, 1.26], [3.2, 1.04]], "other_bands'_tops_eV": ["3.23"], "moved_with_spin": false, "rise_in_the_cell's_pressure_from_start_to_top_GPa": 0.91}, "notes_on_the_results": {"doubts": ["The motion across the top is chiefly that of other atoms, so the barrier of the hopping atom's own step may differ."]}}, {"cell": 1, "took_the_site_of_a_host_atom": "Ni", "solution_energy_eV": {"r²SCAN": 2.84, "PBEsol": 2.81, "RPBE": 2.56}, "barrier_eV": {"r²SCAN": 1.51, "PBEsol": 1.56, "RPBE": 1.4}, "top_over_the_element_eV": {"r²SCAN": 4.35, "PBEsol": 4.36, "RPBE": 3.96}, "end_over_start_eV": {"r²SCAN": -1.62, "PBEsol": -1.67, "RPBE": -1.43}, "log10_of_the_hop's_rate_per_s": {"100 °C": {"r²SCAN": -7.5, "PBEsol": -8.1, "RPBE": -6.0, "spread": 2.1}, "400 °C": {"r²SCAN": 1.8, "PBEsol": 1.5, "RPBE": 2.7, "spread": 1.2}}, "in_r²SCAN": {"start's_distance_from_the_void_Å": 1.9, "at_the_start": {"neighbours": {"Ni": {"count": 4, "shortest_Å": 2.57, "mean_Å": 2.76}, "W": {"count": 9, "shortest_Å": 2.54, "mean_Å": 2.85}}, "charge_e": 0.07, "volume_Å³": 15.6, "moment_μB": 0.0}, "host_atoms_displaced_over_1_Å_at_the_start": {"Ni": 2}, "rise_in_the_cell's_pressure_on_insertion_GPa": 4.35, "estimated_change_at_a_relaxed_volume_eV": {"solution_energy": -0.28, "barrier": -0.13}, "at_the_top": {"neighbours": {"Ni": {"count": 5, "shortest_Å": 2.56, "mean_Å": 2.82}, "W": {"count": 7, "shortest_Å": 2.54, "mean_Å": 2.82}}, "charge_e": 0.19, "volume_Å³": 15.8, "moment_μB": 0.0}, "moving_most_across_the_top": "Ni, 2.7 Å from the guest", "at_the_end": {"neighbours": {"Ni": {"count": 7, "shortest_Å": 2.54, "mean_Å": 2.73}, "W": {"count": 8, "shortest_Å": 2.56, "mean_Å": 2.88}}, "charge_e": 0.36, "volume_Å³": 14.6, "moment_μB": 0.0}, "jump_Å": 2.53, "neighbours_left_behind": 6, "other_atoms_that_moved_over_1_Å": ["Ni 2.8", "W 2.4", "Ni 1.5", "Ni 1.4"], "band": [[0.0, 0.0], [0.1, 0.18], [0.4, 0.53], [0.8, 1.09], [1.4, 1.61], [1.9, 1.21], [2.1, 0.04], [2.3, -0.48], [2.4, -1.28], [2.5, -1.55]], "other_bands'_tops_eV": ["3.38 (unfinished)", "4.03 (unfinished)"], "proposed_paths_that_gave_no_band": 1, "moved_with_spin": false, "rise_in_the_cell's_pressure_from_start_to_top_GPa": 0.91}}, {"cell": 2, "took_the_site_of_a_host_atom": "Ni", "solution_energy_eV": {"r²SCAN": -0.36, "PBEsol": -0.47, "RPBE": -0.36}, "barrier_eV": {"r²SCAN": 4.18, "PBEsol": 4.33, "RPBE": 3.89}, "top_over_the_element_eV": {"r²SCAN": 3.83, "PBEsol": 3.86, "RPBE": 3.53}, "end_over_start_eV": {"r²SCAN": 3.78, "PBEsol": 4.04, "RPBE": 3.69}, "log10_of_the_hop's_rate_per_s": {"100 °C": {"r²SCAN": -43.6, "PBEsol": -45.6, "RPBE": -39.6, "spread": 6.0}, "400 °C": {"r²SCAN": -18.2, "PBEsol": -19.3, "RPBE": -16.0, "spread": 3.3}}, "in_r²SCAN": {"start's_distance_from_the_void_Å": 1.3, "at_the_start": {"neighbours": {"Ni": {"count": 6, "shortest_Å": 2.44, "mean_Å": 2.67}, "W": {"count": 8, "shortest_Å": 2.63, "mean_Å": 2.88}}, "charge_e": 0.36, "volume_Å³": 14.8, "moment_μB": 0.0, "atoms_near": "Ni -1.74 0.10 1.71; Ni -1.76 -1.91 -0.06; Ni -2.51 0.30 -0.63; W 1.40 0.52 -2.17; W 2.39 -1.10 0.23; Ni -0.89 1.82 -1.69; W 0.47 1.52 2.12; Ni 0.44 -2.60 0.81; W -1.11 -0.59 -2.46; Ni 2.65 1.36 0.29; W 0.45 -2.51 -1.65; W -1.66 2.49 0.58; W 0.80 -1.10 2.80; W 0.96 2.97 -0.26"}, "host_atoms_displaced_over_1_Å_at_the_start": {"Ni": 1}, "rise_in_the_cell's_pressure_on_insertion_GPa": 2.71, "estimated_change_at_a_relaxed_volume_eV": {"solution_energy": -0.11, "barrier": -0.27}, "at_the_top": {"neighbours": {"Ni": {"count": 4, "shortest_Å": 2.46, "mean_Å": 2.67}, "W": {"count": 6, "shortest_Å": 2.44, "mean_Å": 2.73}}, "charge_e": 0.06, "volume_Å³": 16.5, "moment_μB": 0.0}, "moving_most_across_the_top": "the guest", "at_the_end": {"neighbours": {"Ni": {"count": 4, "shortest_Å": 2.45, "mean_Å": 2.66}, "W": {"count": 8, "shortest_Å": 2.53, "mean_Å": 2.86}}, "charge_e": 0.26, "volume_Å³": 15.7, "moment_μB": 0.0}, "jump_Å": 3.02, "neighbours_left_behind": 10, "other_atoms_that_moved_over_1_Å": ["W 1.2", "W 1.2"], "band": [[0.0, 0.0], [0.1, 0.68], [1.1, 3.29], [1.9, 4.13], [2.3, 3.94], [2.6, 3.41], [2.9, 2.59], [3.1, 0.57], [2.9, 1.94], [3.0, 3.1], [3.0, 3.78]], "band's_warnings": ["neb_end_point"], "other_bands'_tops_eV": ["4.54 (unfinished)", "4.59 (unfinished)", "5.31 (unfinished)"], "moved_with_spin": false, "rise_in_the_cell's_pressure_from_start_to_top_GPa": 2.38}}, {"cell": 2, "took_the_site_of_a_host_atom": "Ni", "solution_energy_eV": {"PBEsol": 0.94, "RPBE": 0.93}, "barrier_eV": {"PBEsol": 2.2}, "top_over_the_element_eV": {"PBEsol": 3.14, "RPBE": 3.0}, "end_over_start_eV": {"RPBE": 0.24}, "log10_of_the_hop's_rate_per_s": {"100 °C": {"r²SCAN": -17.2, "PBEsol": -16.9, "RPBE": -15.1, "spread": 2.1}, "400 °C": {"r²SCAN": -3.6, "PBEsol": -3.4, "RPBE": -2.3, "spread": 1.3}}, "in_r²SCAN": {"start's_distance_from_the_void_Å": 2.0, "at_the_start": {"neighbours": {"Ni": {"count": 4, "shortest_Å": 2.52, "mean_Å": 2.69}, "W": {"count": 10, "shortest_Å": 2.54, "mean_Å": 2.96}}, "charge_e": 0.17, "volume_Å³": 15.5, "moment_μB": 0.0, "atoms_near": "Ni 0.17 -2.48 -0.41; W 0.45 -1.42 2.06; W -0.70 1.57 -1.91; Ni -1.56 2.02 0.56; W -2.18 -1.44 0.30; W 2.17 1.02 -1.16; Ni 0.82 2.57 0.26; Ni -1.22 -1.58 -2.15; W 0.23 1.46 2.56; W 1.32 -1.25 -2.33; W 2.68 -0.08 1.26; W -2.14 0.31 2.35; W 2.36 -2.60 0.57; W -3.00 0.18 -1.94"}, "host_atoms_displaced_over_1_Å_at_the_start": {"Ni": 2, "W": 1}, "rise_in_the_cell's_pressure_on_insertion_GPa": 3.36, "estimated_change_at_a_relaxed_volume_eV": {"solution_energy": -0.17, "barrier": -0.08}, "at_the_top": {"neighbours": {"Ni": {"count": 6, "shortest_Å": 2.45, "mean_Å": 2.71}, "W": {"count": 7, "shortest_Å": 2.58, "mean_Å": 2.87}}, "charge_e": 0.31, "volume_Å³": 15.4, "moment_μB": 0.0}, "moving_most_across_the_top": "the guest", "at_the_end": {"neighbours": {"Ni": {"count": 6, "shortest_Å": 2.48, "mean_Å": 2.7}, "W": {"count": 7, "shortest_Å": 2.56, "mean_Å": 2.83}}, "charge_e": 0.25, "volume_Å³": 15.3, "moment_μB": 0.0}, "jump_Å": 2.34, "neighbours_left_behind": 7, "other_atoms_that_moved_over_1_Å": ["Ni 2.5", "W 2.4", "Ni 2.0", "Ni 1.3", "W 1.2"], "band": [[0.0, 0.0], [0.1, 0.27], [0.5, 0.81], [0.9, 1.72], [1.5, 2.14], [1.9, 1.91], [2.0, 1.33], [2.1, 0.76], [2.3, 0.33], [2.4, 0.49], [2.3, 0.29]], "other_bands'_tops_eV": ["2.56 (unfinished)", "2.61 (unfinished)", "2.65 (unfinished)", "2.73 (unfinished)", "3.73 (unfinished)"], "moved_with_spin": false, "rise_in_the_cell's_pressure_from_start_to_top_GPa": 0.72}}, {"cell": 3, "took_the_site_of_a_host_atom": "Ni", "barrier_eV": {"PBEsol": 0.94, "RPBE": 0.73}, "end_over_start_eV": {"PBEsol": 0.64, "RPBE": 0.53}, "log10_of_the_hop's_rate_per_s": {"100 °C": {"r²SCAN": 1.3, "PBEsol": 0.3, "RPBE": 3.0, "spread": 2.7}, "400 °C": {"r²SCAN": 6.7, "PBEsol": 6.1, "RPBE": 7.7, "spread": 1.6}}, "in_r²SCAN": {"start's_distance_from_the_void_Å": 2.0, "at_the_start": {"neighbours": {"Ni": {"count": 6, "shortest_Å": 2.49, "mean_Å": 2.73}, "W": {"count": 7, "shortest_Å": 2.62, "mean_Å": 2.76}}, "charge_e": 0.3, "volume_Å³": 14.8, "moment_μB": 0.0}, "host_atoms_displaced_over_1_Å_at_the_start": {"Ni": 1, "W": 1}, "rise_in_the_cell's_pressure_on_insertion_GPa": 3.77, "estimated_change_at_a_relaxed_volume_eV": {"solution_energy": -0.21, "barrier": -0.08}, "at_the_top": {"neighbours": {"Ni": {"count": 7, "shortest_Å": 2.35, "mean_Å": 2.56}, "W": {"count": 6, "shortest_Å": 2.5, "mean_Å": 2.84}}, "charge_e": 0.42, "volume_Å³": 14.0, "moment_μB": 0.0}, "moving_most_across_the_top": "Ni, 2.3 Å from the guest", "at_the_end": {"neighbours": {"Ni": {"count": 7, "shortest_Å": 2.43, "mean_Å": 2.73}, "W": {"count": 8, "shortest_Å": 2.46, "mean_Å": 3.04}}, "charge_e": 0.33, "volume_Å³": 15.1, "moment_μB": 0.0}, "jump_Å": 2.04, "neighbours_left_behind": 5, "other_atoms_that_moved_over_1_Å": ["Ni 2.6", "Ni 1.9", "W 1.5"], "band": [[0.0, 0.0], [0.2, 0.21], [0.9, 0.87], [1.3, 0.77], [1.0, 0.91], [0.9, 0.57], [1.0, 0.4], [1.1, 0.48], [1.4, 0.74], [2.0, 0.53], [2.0, 0.56]], "band's_warnings": ["neb_end_point"], "other_bands'_tops_eV": ["1.19", "1.29", "1.60 (unfinished)", "2.64 (unfinished)"], "moved_with_spin": false, "rise_in_the_cell's_pressure_from_start_to_top_GPa": 0.69}}, {"cell": 3, "took_the_site_of_a_host_atom": "Ni", "solution_energy_eV": {"PBEsol": 0.24, "RPBE": 0.32}, "barrier_eV": {"r²SCAN": 2.05, "PBEsol": 2.0, "RPBE": 1.69}, "top_over_the_element_eV": {"r²SCAN": 2.26, "PBEsol": 2.24, "RPBE": 2.01}, "end_over_start_eV": {"r²SCAN": 1.14, "PBEsol": 1.12, "RPBE": 0.85}, "log10_of_the_hop's_rate_per_s": {"100 °C": {"r²SCAN": -14.8, "PBEsol": -14.2, "RPBE": -10.0, "spread": 4.8}, "400 °C": {"r²SCAN": -2.2, "PBEsol": -1.9, "RPBE": 0.5, "spread": 2.7}}, "in_r²SCAN": {"start's_distance_from_the_void_Å": 1.6, "at_the_start": {"neighbours": {"Ni": {"count": 9, "shortest_Å": 2.48, "mean_Å": 2.7}, "W": {"count": 6, "shortest_Å": 2.74, "mean_Å": 2.9}}, "charge_e": 0.51, "volume_Å³": 14.8, "moment_μB": 0.0}, "host_atoms_displaced_over_1_Å_at_the_start": {"Ni": 2}, "rise_in_the_cell's_pressure_on_insertion_GPa": 3.25, "estimated_change_at_a_relaxed_volume_eV": {"solution_energy": -0.16, "barrier": -0.09}, "at_the_top": {"neighbours": {"Ni": {"count": 7, "shortest_Å": 2.28, "mean_Å": 2.67}, "W": {"count": 6, "shortest_Å": 2.49, "mean_Å": 2.92}}, "charge_e": 0.27, "volume_Å³": 14.9, "moment_μB": 0.0}, "moving_most_across_the_top": "Ni, 2.3 Å from the guest", "at_the_end": {"neighbours": {"Ni": {"count": 8, "shortest_Å": 2.51, "mean_Å": 2.82}, "W": {"count": 8, "shortest_Å": 2.49, "mean_Å": 2.94}}, "charge_e": 0.37, "volume_Å³": 14.9, "moment_μB": 0.0}, "jump_Å": 2.62, "neighbours_left_behind": 7, "other_atoms_that_moved_over_1_Å": ["Ni 2.6", "W 2.2", "Ni 2.1", "Ni 1.8", "Ni 1.1", "Ni 1.1", "W 1.0"], "band": [[0.0, 0.0], [0.4, 0.46], [0.7, 1.13], [1.0, 1.85], [1.4, 2.2], [1.6, 2.07], [1.8, 2.0], [2.1, 1.83], [2.3, 1.77], [2.5, 1.54], [2.6, 1.25]], "other_bands'_tops_eV": ["3.34 (unfinished)", "4.28 (unfinished)", "4.55 (unfinished)"], "moved_with_spin": false, "rise_in_the_cell's_pressure_from_start_to_top_GPa": 0.81}}], "run_times": ["a search for paths on the learned potential PET-MAD-S 1.6 (101 atoms): 2,372 s on 16 vCPUs (AMD EPYC).", "r²SCAN relaxations and elastic bands in our DFT code, for a guest in a void, 14 runs (101 atoms): 27 to 116 s each on one H100.", "searches for saddles and their ends with a learned potential, and not DFT, 7 runs (101 atoms): 5 to 253 s each on one shared H100.", "a search for paths on the learned potential PET-MAD-S 1.6 (101 atoms): 2,279 s on 4 vCPUs (AMD EPYC).", "searches for lower electronic states, and single points in r²SCAN, PBEsol and RPBE, in our DFT code, 7 runs (100 to 101 atoms): 49 to 130 s each on one H100.", "r²SCAN relaxation of an element's crystal in our DFT code (1 atoms): 9 s on 8 vCPUs (AMD EPYC).", "PBEsol relaxation of an element's crystal in our DFT code (1 atoms): 7 s on 8 vCPUs (AMD EPYC).", "RPBE relaxation of an element's crystal in our DFT code (1 atoms): 8 s on 8 vCPUs (AMD EPYC).", "searches for lower electronic states, and single points in r²SCAN, PBEsol and RPBE, in our DFT code, 2 runs (100 atoms): 46 to 49 s each on one H200."]}